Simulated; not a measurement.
{"formula": "TbMo6Se8", "space_group": "R-3", "property": "core-level shift in X-ray photoemission", "of": {"line": "Se 3d", "reference": "2H-NbSe₂, in space group 194"}, "method": {"name": "r²SCAN without spin–orbit coupling, with a core electron lifted to the Fermi level on one atom in a supercell of 30 atoms, and the valence electrons relaxed (ΔSCF). Our own script subtracts the reference crystal's result", "program": "VASP 6.6.1", "known_error": "In our tests on 43 lines of metals it missed the measured shifts by 0.3 eV on average, and Pd's and Pt's in intermetallics were about 0.6 too high."}, "notes": ["The sites of Se are numbered as the structure lists them, and a value without a site is the mean over its atoms.", "A positive shift is a higher binding energy than the reference's. The initial-state part is from the level's depth in the ground state, and the screening part is positive where the hole is screened less well than in the reference. Satellites, vibrations and surfaces are left out.", "The level's depth is from the crystal's own cell, and the screening part from two runs of the supercell with the same settings, with the hole and without. There the hole's atom is a species of its own, and the others may have softer PAW files.", "The reference was calculated at its measured structure.", "The remaining notes are on the crystal's structure and ground state.", "Tb is calculated as trivalent, with its 4f electrons held in the core, so their moment and levels are left out. Its PAW file is pslibrary's, regenerated with an added f projector that was set by agreement with VASP."], "values": {"binding_energy_from_the_fermi_level_eV": 53.76, "binding_energy_shift_eV": 0.66, "initial_state_part_eV": 0.48, "screening_part_eV": 0.18, "binding_energy_from_the_fermi_level_by_site_eV": {"Se1": 53.59, "Se2": 53.82}, "binding_energy_shift_by_site_eV": {"Se1": 0.49, "Se2": 0.72}, "initial_state_part_by_site_eV": {"Se1": 0.31, "Se2": 0.54}, "screening_part_by_site_eV": {"Se1": 0.18, "Se2": 0.18}, "counted_from": "the Fermi level", "reference_counted_from": "the Fermi level"}, "structure": {"cell": {"a": 9.507, "c": 11.843}, "sites": [["Tb", "3a", 0, 0, 0], ["Mo", "18f", 0.0172, 0.1693, 0.4065], ["Se", "6c", 0, 0, 0.2375], ["Se", "18f", 0.0053, 0.627, 0.7487]], "relaxed_in": "r²SCAN", "starting_structure": "a calculated one from the Materials Project"}, "ground_state": {"method": "r²SCAN", "program": "our DFT code", "energy_above_hull_meV_per_atom": 10, "magnetic_order_without_4f_moments": "none"}, "notes_on_the_results": {"notes": ["The remaining notes are on the crystal's structure and ground state.", "The ground state's Fermi level lies about 0.2 eV below a gap of about 0.9 eV, with 1 hole between them for every 15 atoms."]}, "run_times": {"this_property": ["VASP, r²SCAN ground state with its core levels, 2 runs: 56 s (6 atoms, 784 k-points) and 5.0 min (15 atoms, 320 k-points) on 16 vCPUs (AMD EPYC).", "VASP, r²SCAN ΔSCF core-level binding energy from a ground state and a core-hole run, 3 runs: from 4.8 min (30 atoms, 50 k-points) to 11 min (54 atoms, 3×3×3 k-mesh) on 16 vCPUs, summing to 24 min.", "Together these used 8.1 vCPU-hours.", "Its runs, timed or not, include those on its reference."]}}